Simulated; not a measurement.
{"formula": "PtSe4", "space_group": "P2_1/c", "property": "plasma frequency and Fermi velocity", "method": {"name": "r²SCAN+rVV10", "program": "The DFT code and BoltzTraP2 26.3.1", "known_error": "In our tests on 28 metals, its plasma frequencies missed the measured ones by 13% in the median and were mostly too high, most of all in the magnets Fe and FeSn, at 1.7 and 2.6 times the measured."}, "notes": ["BoltzTraP2 interpolated the bands from 250 irreducible k-points. The sums over the Fermi surface are at 300 K, without spin–orbit coupling. The plasma frequency is Drude's, unscreened. All electrons are taken to have one mean free path λ, which isn't calculated. Correlations that make electrons heavier are left out."], "values": {"plasma_frequency_eV": 1.61, "rms_fermi_velocity_1e5_m_per_s": 3.35, "resistivity_times_mean_free_path_1e-16_ohm_m2": 66.3, "lowest_plasma_frequency_eV": 1.39, "highest_plasma_frequency_eV": 1.71, "resistivity_times_mean_free_path_along_best_axis_1e-16_ohm_m2": 59.5, "resistivity_times_mean_free_path_along_worst_axis_1e-16_ohm_m2": 82.3}, "structure": {"cell": {"a": 6.639, "b": 4.978, "c": 6.886, "beta": 91.82}, "sites": [["Pt", "2a", 0, 0, 0], ["Se", "4e", 0.2007, 0.1945, 0.2816], ["Se", "4e", 0.2866, 0.6763, 0.9822]], "relaxed_in": "r²SCAN+rVV10", "starting_structure": "a calculated one from the Alexandria database"}, "ground_state": {"method": "r²SCAN+rVV10", "program": "dft", "energy_above_hull_meV_per_atom": 64, "magnetic_order": "none"}, "notes_on_the_results": {"notes": ["The plasma frequency is 1.71 eV at 27° from c, 1.69 along b and 1.39 at 27° from the normal to the bc plane, with a root mean square of 1.61.", "The resistivity times λ is 59.5 × 10⁻¹⁶ Ω m² at 21° from c, 61.4 along b and 82.3 at 21° from the normal to the bc plane, with a harmonic mean of 66.3."]}, "run_times": {"this_property": ["r²SCAN+rVV10 single point with band energies, 3 runs (10 atoms, 210 k-points): from 14 s (bands at 102 k-points) to 16 s (bands at 320 k-points) on 16 vCPUs (AMD EPYC), summing to 45 s.", "BoltzTraP2, band interpolation and Boltzmann transport, 2 runs (10 atoms, 4 bands): 2 s (102 irreducible k-points) and 3 s (250 irreducible k-points) on 4 vCPUs (AMD EPYC).", "Together these used 12 vCPU-minutes."]}}